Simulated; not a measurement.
{"formula": "Ba3Ho2P4S16", "space_group": "Pbcn", "property": "relaxed structure and ground state", "method": {"name": "PBEsol", "program": "our DFT code", "in_general": "The crystal is relaxed with density functional theory in our DFT code, a plane-wave PAW code, using PBEsol, a GGA functional, with spin. DFT starts from a learned potential's guess (PET-MAD or PET-OMat) where that lies near the starting structure, and from the starting structure too where the guess goes far. A few collinear magnetic orders are tried wherever a moment survives, and the relaxation keeps the starting symmetry unless such an order lowers it. All this is at 0 K, for perfectly ordered crystals, without zero-point energy, spin–orbit coupling, a Hubbard U or long-range dispersion forces.", "caveats": ["Holding 4f in the core can leave false steps in formation energy against La and Lu, which keep it in the valence. We haven't measured them in PBEsol. A frozen 4f shell overstates the lanthanides' contraction. In our r²SCAN tests against measured cells, insulators' volumes were typically 2% too large with Pr or Nd and 1 to 2% too small with Dy to Tm, against 0.5% too large with Y, La or Lu.", "Our PAW files hold the 4f electrons of Ho in the core, as those of a trivalent ion, so its 4f moments and levels are left out unless a method treats that shell by name."]}, "notes": ["Ho is calculated as trivalent, with its 4f electrons held in the core, so their moment and levels are left out. Its PAW file is pslibrary's, regenerated by Quantum ESPRESSO 7.5's atomic code with an added f projector that was set by agreement with VASP.", "Holding 4f in the core can leave false steps in formation energy against La and Lu, which keep it in the valence. We haven't measured them in PBEsol. A frozen 4f shell overstates the lanthanides' contraction. In our r²SCAN tests against measured cells, insulators' volumes were typically 2% too large with Pr or Nd and 1 to 2% too small with Dy to Tm, against 0.5% too large with Y, La or Lu."], "structure": {"cell": {"a": 18.894, "b": 10.179, "c": 12.488}, "sites": [["Ba", "4c", 0, 0.1179, 0.25], ["Ba", "8d", 0.2276, 0.2125, 0.6102], ["Ho", "8d", 0.0736, 0.3725, 0.8873], ["P", "8d", 0.1029, 0.4952, 0.1396], ["P", "8d", 0.1311, 0.0609, 0.952], ["S", "8d", 0.0148, 0.3866, 0.0982], ["S", "8d", 0.0303, 0.12, 0.9144], ["S", "8d", 0.0684, 0.3172, 0.6697], ["S", "8d", 0.147, 0.0679, 0.1157], ["S", "8d", 0.1505, 0.1202, 0.3932], ["S", "8d", 0.1529, 0.4329, 0.2722], ["S", "8d", 0.1696, 0.4945, 0.5122], ["S", "8d", 0.1931, 0.2094, 0.8867]], "relaxed_in": "PBEsol", "starting_structure": "a measured one from the Crystallography Open Database", "before_relaxation": {"space_group": "Pbcn", "cell": {"a": 19.088, "b": 10.248, "c": 12.565}, "sites": [["Ba", "4c", 0, 0.1194, 0.25], ["Ba", "8d", 0.2275, 0.2105, 0.6114], ["Ho", "8d", 0.0733, 0.372, 0.8869], ["P", "8d", 0.1023, 0.4949, 0.1396], ["P", "8d", 0.131, 0.0621, 0.9515], ["S", "8d", 0.0157, 0.3869, 0.0988], ["S", "8d", 0.0315, 0.1194, 0.9145], ["S", "8d", 0.0691, 0.3194, 0.6691], ["S", "8d", 0.1469, 0.0697, 0.113], ["S", "8d", 0.1502, 0.1173, 0.3942], ["S", "8d", 0.1522, 0.4328, 0.2698], ["S", "8d", 0.1677, 0.494, 0.5137], ["S", "8d", 0.1921, 0.2078, 0.8853]]}}, "values": {"volume_Å3_per_atom": 24.02, "density_g_per_cm3": 3.81, "formation_energy_eV_per_atom": -1.221, "band_gap_eV": 2.25, "least_direct_gap_eV": 2.26, "magnetic_order_without_4f_moments": "none"}, "measured": ["The calculation began from the structure of COD 4000673 (Klawitter et al., Chemistry of Materials, 2005, doi:10.1021/cm051860n)."], "notes_on_the_results": {"notes": ["Relaxed Ba₃Ho₂P₄S₁₆: space group Pbcn, 100 atoms in the primitive cell, 24.02 Å³ per atom, 3.81 g/cm³", "Neighbours: Ba1 has 8 S at 3.23 to 3.36 Å [distorted BaS₈ cube]. Ba2 has 9 S at 3.19 to 3.51 Å. Ho has 8 S at 2.72 to 2.97 Å. P1 and P2 have 4 S at 2.01 to 2.08 Å. S1 and S3 have 1 P at 2.05 to 2.06 Å, 2 Ho at 2.78 to 2.97 Å and 1 Ba at 3.28 to 3.34 Å. S2 and S6 have 1 P at 2.01 to 2.05 Å, 1 Ho at 2.72 to 2.87 Å and 1 Ba at 3.23 to 3.37 Å. S4 has 1 P at 2.07 Å and 3 Ba (1 at 3.23, 1 at 3.26 and 1 at 3.28 Å). S5 has 1 P at 2.02 Å and 2 Ba at 3.22 and 3.36 Å. S7 and S8 have 1 P at 2.03 to 2.08 Å, 1 Ho at 2.75 to 2.80 Å and 2 Ba at 3.19 to 3.51 Å. The shortest Ba–P distance is 3.81 Å.", "Formation energy: −1.221 eV per atom, from bcc Ba (space group Im-3m), hcp Ho (space group P6_3/mmc), black P (space group Cmce; measured enthalpies usually start from red P or else from white P, which lies higher) and orthorhombic S₈ (space group Fddd).", "Magnetism: no moments survive from a start with parallel spins. Ho's 4f moment is left out, since its 4f electrons are held in the core.", "Band gap (PBEsol): 2.25 eV, indirect, from Γ to a point near k = (0.08, 0.17, 0.19). At their nearest, the two edges' k-points lie 0.14 Å⁻¹ apart. The least direct gap is 2.26 eV, at a point near k = (0, 0, 0.17). Here k is in the reciprocal axes of the conventional cell."]}, "run_times": {"this_calculation": ["The learned potential PET-OMat, first guess at the structure, which DFT may not use (100 atoms): 23 s on 4 vCPUs (AMD EPYC).", "Our DFT code, PBEsol single point, 2 runs (100 atoms): 73 s (16 k-points) and 2.8 min (4 k-points, spin-polarised) on 16 vCPUs.", "Our DFT code, PBEsol relaxation (100 atoms, 4 k-points, 9 steps): 9.1 min on 16 vCPUs (AMD EPYC).", "Our DFT code, PBEsol single point with band energies, 2 runs (100 atoms, 4 k-points): 4.4 min (bands at 20 k-points) and 12 min (bands at 37 k-points) on 16 vCPUs.", "Together these used 7.9 vCPU-hours."]}}